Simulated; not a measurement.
{"formula": "TeSe3O9", "space_group": "Cc", "property": "Seebeck coefficient against doping and temperature", "of": {"carriers": "holes"}, "method": {"name": "Boltzmann equation at a constant relaxation time, on HSE06's bands with spin–orbit coupling, as our own script fitted them to its levels and r²SCAN's", "program": "The DFT code and BoltzTraP2 26.3.1", "known_error": "In our only tests with gaps over 1 eV in r²SCAN, on three oxides and TiCoSb, whose gaps reach 2.2 eV, it fell short of all 14 measured coefficients, typically by a third."}, "notes": ["BoltzTraP2 interpolated the bands from 69 k-points that symmetry leaves distinct, and misses further points near the edges by about 2 meV.", "Each mass is that of one parabolic band with as many holes and the same conductivity or Seebeck coefficient.", "The values without an axis are for grains of all orientations side by side. In so low a symmetry the axes are the conductivity's principal ones, which are found anew at each doping and temperature.", "While one sign of carrier conducts, the coefficient depends on how the relaxation time changes with energy, and not on its length. The second set of values has scattering in proportion to the density of states, which in doped crystals missed measurements by more, nearly always falling short, and sometimes had the wrong sign.", "Doping only moves the Fermi level in the static crystal's bands, which is crude at 10²¹ per cm³. Phonon drag and polarons are left out, and whether the crystal can be so doped or so heated isn't calculated.", "The remaining notes are on the crystal's structure and ground state.", "The gap in r²SCAN is typically 20 to 30% too narrow, by our tests."], "caution": "Some of these results are doubtful; see the notes after them.", "values": {"net_doping_per_cm3": [1e+18, 1e+19, 1e+20, 1e+21], "seebeck_coefficient_microvolt_per_K": {"300 K": [759, 561, 362, 159], "600 K": [787, 588, 389, 186], "900 K": [808, 610, 411, 209]}, "seebeck_coefficient_with_scattering_by_density_of_states_microvolt_per_K": {"300 K": [741, 543, 344, 146], "600 K": [788, 590, 391, 191], "900 K": [827, 629, 430, 233]}, "seebeck_coefficient_by_axis_microvolt_per_K": {"best conducting": {"300 K": [760, 561, 362, 157], "600 K": [780, 582, 383, 178], "900 K": [794, 595, 396, 192]}, "second": {"300 K": [750, 551, 353, 155], "600 K": [794, 596, 397, 196], "900 K": [836, 638, 440, 243]}, "third": {"300 K": [771, 572, 374, 177], "600 K": [800, 602, 403, 200], "900 K": [817, 619, 420, 218]}}, "conductivity_over_relaxation_time_1e18_per_ohm_m_s": {"300 K": [0.002, 0.02, 0.2, 1.7], "600 K": [0.0011, 0.011, 0.11, 0.95], "900 K": [0.00075, 0.0075, 0.074, 0.68]}, "conductivity_over_relaxation_time_by_axis_1e18_per_ohm_m_s": {"best conducting": {"300 K": [0.0037, 0.037, 0.37, 3.3], "600 K": [0.002, 0.02, 0.2, 1.7], "900 K": [0.0013, 0.013, 0.13, 1.2]}, "second": {"300 K": [0.0014, 0.014, 0.13, 1.1], "600 K": [0.00074, 0.0074, 0.074, 0.66], "900 K": [0.00056, 0.0056, 0.055, 0.52]}, "third": {"300 K": [0.00083, 0.0083, 0.082, 0.73], "600 K": [0.00051, 0.005, 0.05, 0.46], "900 K": [0.00037, 0.0037, 0.037, 0.34]}}, "fermi_level_below_the_valence_band_top_eV": {"300 K": [-0.19, -0.13, -0.07, 0.0], "600 K": [-0.42, -0.3, -0.18, -0.05], "900 K": [-0.65, -0.48, -0.3, -0.11]}, "conductivity_mass_in_electron_masses": {"300 K": [14, 14, 14, 17], "600 K": [26, 26, 26, 30], "900 K": [38, 38, 38, 42]}, "seebeck_mass_in_electron_masses": {"300 K": [7.8, 7.8, 7.7, 6.7], "600 K": [4.8, 4.8, 4.8, 4.2], "900 K": [3.8, 3.8, 3.8, 3.5]}, "highest_power_factor_over_relaxation_time_1e10_W_per_m_K2_s": {"300 K": 4.6, "600 K": 3.3, "900 K": 3.0}, "doping_at_that_power_factor_per_cm3": {"300 K": 7e+20, "600 K": 8e+20, "900 K": 1e+21}, "seebeck_coefficient_at_that_power_factor_microvolt_per_K": {"300 K": 197, "600 K": 203, "900 K": 209}, "gap_of_these_bands_eV": 3.66}, "structure": {"cell": {"a": 12.935, "b": 8.326, "c": 10.275, "beta": 135.71}, "sites": [["Te", "4a", 0, -0.0566, 0], ["Se", "4a", 0.074, 0.2531, 0.8427], ["Se", "4a", 0.1565, 0.2922, 0.2462], ["Se", "4a", 0.3238, 0.1433, 0.6599], ["O", "4a", 0.0299, 0.4193, 0.1717], ["O", "4a", 0.0587, 0.1014, 0.1817], ["O", "4a", 0.1019, 0.0631, 0.9497], ["O", "4a", 0.2004, 0.1573, 0.6852], ["O", "4a", 0.2494, 0.2951, 0.4947], ["O", "4a", 0.3125, 0.4926, 0.3046], ["O", "4a", 0.4665, 0.2447, 0.857], ["O", "4a", 0.4593, 0.1585, 0.3363], ["O", "4a", 0.451, 0.308, 0.1063]], "relaxed_in": "r²SCAN", "starting_structure": "a calculated one from the Alexandria database"}, "ground_state": {"method": "r²SCAN", "program": "dft", "energy_above_hull_meV_per_atom": 96, "magnetic_order": "none"}, "notes_on_the_results": {"notes": ["The holes are so heavy that they may hop rather than move in bands, which the calculation assumes.", "The bands are r²SCAN's, corrected by a fit to HSE06's own levels at 36 k-points. Near the edges the fit misses a point that is left out of it by about 2 meV, on average.", "The bands have a gap of 3.66 eV, against a gap of 2.69 eV in r²SCAN with spin–orbit coupling.", "Within 0.3 eV of their top, the valence bands have maxima at the zone-boundary point k = (0.5, 0.5, −0.5) (one valley), at Γ (one valley, 0.05 eV lower) and at Γ (one valley, 0.27 eV lower). Here k is in the reciprocal axes of the conventional cell. Valleys with a barrier of under 15 meV between them count as one.", "The highest power factor is sought among the dopings of 10¹⁷ to 10²¹ per cm³ that give the coefficient the carriers' own sign, and leave the Fermi level within 0.5 eV of the gap. At 900 K it is still rising at one of those limits.", "The remaining notes are on the crystal's structure and ground state.", "The crystal's relaxation moved far from the starting structure."]}, "run_times": {"this_property": ["r²SCAN+SOC single point with band energies, 5 runs (26 atoms, 3×3×3 k-mesh): from 21 s (bands at 6 k-points) to 2.4 min (bands at 33 k-points) on 16 vCPUs, summing to 7.0 min.", "Gaussian-process model of a hybrid's correction to the bands, 3 runs: 1 to 2 s each on 4 vCPUs (AMD EPYC), summing to 4 s.", "HSE06+SOC single point with band energies, 5 runs (26 atoms, 12 k-points, bands at 6 k-points, light settings): 93 s to 3.5 min each on 32 vCPUs, summing to 13 min.", "BoltzTraP2, band interpolation and Boltzmann transport (26 atoms, 28 bands, 69 irreducible k-points): 7 s on 4 vCPUs (AMD EPYC).", "BoltzTraP2, band interpolation and search for valleys (26 atoms, 28 bands, 69 irreducible k-points): 3 s on 4 vCPUs (AMD EPYC).", "Together these used 9.0 vCPU-hours."]}}